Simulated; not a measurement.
{"formula": "PdAuBi", "space_group": "I4mm", "property": "electric field gradients and quadrupole couplings", "method": {"name": "r²SCAN", "program": "our DFT code", "known_error": "These runs use's own PAW data, which differ from the ground state's."}, "notes": ["Spin–orbit coupling is left out, which can move the gradients at and beside Au and Bi. In our tests it moved some heavy elements' by next to nothing, and Bi's in Bi₂Se₃ by over half."], "caution": "Some of these results are doubtful; see the notes after them.", "structure": {"cell": {"a": 3.703, "c": 8.791}, "sites": [["Pd", "2a", 0, 0, 0], ["Au", "2a", 0, 0, 0.3366], ["Bi", "2a", 0, 0, 0.6594]], "relaxed_in": "r²SCAN", "starting_structure": "a calculated one from the Alexandria database"}, "values": {"sites": {"Pd": {"Vzz_1e21_V_per_m2": -1.41, "asymmetry": 0.0, "isotope": "105Pd", "quadrupole_coupling_size_MHz": 22.5, "highest_NQR_line_MHz": 6.76}, "Au": {"Vzz_1e21_V_per_m2": -9.4, "asymmetry": 0.0, "isotope": "197Au", "quadrupole_coupling_size_MHz": 124, "highest_NQR_line_MHz": 62.2}, "Bi": {"Vzz_1e21_V_per_m2": -17.8, "asymmetry": 0.0, "Vzz_axis": "along c (along its bonds to Au and Pd)", "isotope": "209Bi", "quadrupole_coupling_size_MHz": 182, "highest_NQR_line_MHz": 30.4}}}, "ground_state": {"method": "r²SCAN", "program": "our DFT code", "energy_above_hull_meV_per_atom": 111, "magnetic_order": "none"}, "notes_on_the_results": {"notes": ["The gradients are for atoms at rest. Vzz is the tensor's principal value of largest size. A coupling is the size of eQVzz/h, for the isotope's tabulated quadrupole moment Q (Stone, IAEA, INDC(NDS)-0833, 2021, and for Bi arXiv:2503.19488).", "By Löwdin's projections in our DFT code, Bi's p orbital along the axis of Vzz holds 1.14 electrons, and the two across it 1.02 each on average. These counts move charge from anions to cations, so they compare only between sites with like neighbours, and to about 0.03 electron. In our tests an imbalance of under 0.2 electron followed the gradient poorly.", "The gradient at Pd is what is left of large parts that cancel. In our repeats of gradients over 0.3 × 10²¹ V/m² that passed our other checks, our DFT code's and VASP's sizes differed by over a quarter at 3 of 36 sites of Pd.", "The gradient at Au is less sure than the known error says. Those of linear gold(I) were 11 to 38% too small, and those of square-planar gold(III) up to 1.9 mm/s off, most of all where the measured one is near zero.", "At Pd and Au, a coarser mesh of k-points may change the gradient by up to a quarter, or by 0.04 × 10²¹ V/m² where it is small.", "The remaining notes are on the crystal's structure and ground state.", "Another structure of this formula, one from Alexandria in space group Cmcm, lies 60 meV per atom below the crystal."]}, "run_times": {"this_property": ["Our DFT code, r²SCAN single point with electric field gradients (3 atoms, 16,200 k-points): 2.8 min on 4 vCPUs (Intel Xeon).", "Our DFT code, r²SCAN single point with electric field gradients on a coarser k-mesh as a check (3 atoms, 6,912 k-points): 58 s on 4 vCPUs (Intel Xeon).", "Our DFT code, r²SCAN single point (3 atoms, 3,888 k-points): 31 s on 4 vCPUs (Intel Xeon).", "Together these used 17 vCPU-minutes."]}}